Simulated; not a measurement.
{"formula": "V2Pd13", "space_group": "P-1", "property": "magnetic ground state among collinear orders", "method": {"name": "r²SCAN", "program": "dft", "known_error": "On metals of V to Ni other than oxides and halides in our tests, it told rightly whether a magnet has a net moment or is an antiferromagnet in 82 of 96, made strong magnets' net moments 14% too large on average, and gave moments to 13 of 22 that have no magnetic order. Its competing phases and elements may have used any of our builds. Put on one zero, their energies agreed within 0.13 meV per atom in nine of ten, but about one magnetic run in fifty ended in another state."}, "notes": ["The moments are spins alone, and a site's is that within a sphere whose radius is about 0.4 of its atom's shortest bond.", "A label such as Pd5 counts that element's sites, in the structure's order.", "Plain r²SCAN's moments in the antiferromagnetic metals that we tested were about right where the measured ones are large, but 1 to 2 μB too high where those are about 2 μB or less. Plain r²SCAN also gives moments, small or large, to many metals that have no magnetic order."], "caution": "Some of these results are doubtful; see the notes after them.", "structure": {"cell": {"a": 4.762, "b": 6.194, "c": 8.181, "alpha": 72.49, "beta": 73.4, "gamma": 82.56}, "sites": [["V", "2i", 0.1394, 0.7935, 0.4645], ["Pd", "1a", 0, 0, 0], ["Pd", "2i", 0.062, 0.405, 0.7261], ["Pd", "2i", 0.1966, 0.1925, 0.2138], ["Pd", "2i", 0.2659, 0.6005, 0.9336], ["Pd", "2i", 0.3218, 0.003, 0.6598], ["Pd", "2i", 0.4022, 0.3978, 0.4026], ["Pd", "2i", 0.4638, 0.8007, 0.1408]], "relaxed_in": "r²SCAN", "starting_structure": "a calculated one from the Alexandria database"}, "values": {"magnetic_order": "antiferromagnetic", "kind_of_order_is_decided_in_this_method": false, "net_moment_μB_per_formula_unit": 0.0, "site_moments_μB": {"V": [1.32, -1.32], "Pd5": [0.04, -0.04], "Pd6": [0.04, -0.04]}, "list_of_orders": [{"order": "the ground state's order (spins opposed in none of the V–V pairs at 2.87 Å, all at 3.86 Å, all at 4.69 Å and all at 7.20 Å)", "energy_meV_per_magnetic_atom": -2.7}, {"order": "spins opposed in none of the V–V pairs at 2.87 Å, all at 3.86 Å, none at 4.69 Å and none at 7.20 Å", "energy_meV_per_magnetic_atom": -1.9}, {"order": "spins opposed in none of the V–V pairs at 2.87 Å, all at 3.86 Å, all at 4.69 Å and none at 7.20 Å", "energy_meV_per_magnetic_atom": -1.5}, {"order": "parallel spins", "energy_meV_per_magnetic_atom": 0}, {"order": "spins opposed in all of the V–V pairs at 2.87 Å, none at 3.86 Å, all at 4.69 Å and all at 7.20 Å", "energy_meV_per_magnetic_atom": 18.4}]}, "ground_state": {"method": "r²SCAN", "program": "dft", "energy_above_hull_meV_per_atom": 20}, "notes_on_the_results": {"notes": ["By their coarse meshes of k-points, the list's energies can be several meV off.", "The magnetic order is undecided, since the lowest states are too close to rank with confidence. One of them has a net moment of 2.3 μB per formula unit, and the values are for another. Spins are parallel out to 2.87 Å, and opposed in all of the V–V pairs at 3.86 Å and in all at 4.69 Å. The spins form (011) layers 2.6 to 2.8 Å apart, two up and two down.", "This is the lowest state found from 18 collinear starts. The list's distances and energies, per V, are from rougher runs with fewer k-points, on the structure relaxed from parallel spins. With the full k-points, and relaxed only where that promised a gain, this state lies 3.1 meV per V below parallel spins. Relaxing this order promised next to no gain, so its structure is the one to which the parallel start relaxed. The list leaves out further states, from +1.6 up."]}}